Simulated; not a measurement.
{"formula": "Fr2KNiF6", "space_group": "I4/mmm", "property": "relaxed structure and formation energy", "method": {"name": "r²SCAN+U (U = 2.4 eV on Ni)", "program": "dft", "known_error": "On oxides and halides with a U in our tests, it missed measured formation enthalpies by 0.03 eV per atom and volumes by 1% on average."}, "notes": ["DFT took every step of the relaxation. No distortion of lower symmetry was looked for, except any that an order of spins or orbitals brings, so the crystal may be unstable against one.", "The values with spin–orbit coupling rest on a further run, with no atom moved and the spins started along c. All the others leave it out.", "The hull is built from a list of measured and predicted phases of these elements, in the same method. Most of those were relaxed by a learned potential and then loosely by DFT, which in a few left the potential's cell as it was.", "The energies of the metals with a U, and of O₂, F₂ and Cl₂, each have a shift that is fitted to measured formation enthalpies.", "In our tests on fluorides of Cr and Co, the method favoured the metal's higher valence by about 0.2 eV per metal atom, which bears on the energy above the hull.", "A label such as F1 counts that element's sites, in the structure's order.", "The formation energy is relative to bcc Fr (a calculated form, as the solid has never been made), bcc K, Ni's fitted energy and F₂'s fitted energy.", "Nearly all the compounds of Fr from which the hull is built are copies of like elements' compounds, so a missing competing phase is likelier than usual.", "Francium has no stable isotope, so this crystal is radioactive.", "In our tests on five chlorides and bromides, the gap in r²SCAN with a U was up to 1.5 eV too narrow. We have tested no fluoride, whose gap may be several eV too narrow.", "r²SCAN+U can choose the wrong magnetic order, or give one to a crystal that really has none."], "caution": "Some of these results are doubtful; see the notes after them.", "values": {"formation_energy_eV_per_atom": -2.628, "energy_above_hull_meV_per_atom": 0, "band_gap_eV": 1.22, "gap_is_direct": false, "least_direct_gap_eV": 1.25, "density_g_per_cm3": 5.92, "volume_Å3_per_atom": 18.45, "magnetic_order": "ferromagnetic", "kind_of_order_is_decided_in_this_method": false, "net_moment_μB_per_formula_unit": 1.0, "formation_energy_with_spin_orbit_eV_per_atom": -2.628, "band_gap_with_spin_orbit_eV": 1.22, "dimensions_of_bonding": 3, "is_polar": false, "nearest_neighbours_Å": {"Ni–F": 1.83, "K–F": 2.6, "Fr–F": 3.17}, "neighbours": {"Fr": "12 F (4 at 3.17 and 8 at 3.24 Å) [distorted FrF₁₂ cuboctahedron]", "K": "6 F (2 at 2.60 and 4 at 2.64 Å) [KF₆ octahedron]", "Ni": "6 F (4 at 1.83 and 2 at 2.02 Å) [NiF₆ octahedron, uneven bonds]", "F1": "1 Ni at 2.02 Å, 1 K at 2.60 Å and 4 Fr at 3.17 Å", "F2": "1 Ni at 1.83 Å, 1 K at 2.64 Å and 4 Fr at 3.24 Å"}, "shortest_distances_of_other_pairs_Å": {"Fr–K": 3.91, "Fr–Ni": 3.91}, "lowest_mixture_of_other_formulas": [{"formula": "Fr2NiF5", "space_group": "P4/mmm", "share_of_atoms": 0.8, "formation_energy_eV_per_atom": -2.516, "structure_is_by_analogy": true}, {"formula": "KF", "space_group": "Fm-3m", "share_of_atoms": 0.2, "formation_energy_eV_per_atom": -2.939, "structure_is_from": "the Materials Project"}], "energy_above_that_mixture_meV_per_atom": -27}, "structure": {"cell": {"a": 6.317, "c": 9.251}, "sites": [["Fr", "4d", 0, 0.5, 0.25], ["K", "2a", 0, 0, 0], ["Ni", "2b", 0, 0, 0.5], ["F", "4e", 0, 0, 0.2813], ["F", "8h", 0.2952, 0.2952, 0]], "relaxed_in": "r²SCAN+U (U = 2.4 eV on Ni)", "before_relaxation": {"source": "a guess, made by putting other elements into another crystal's structure, with its cell estimated from like compounds, by learned potentials and a fit to DFT's volumes", "space_group": "I4/mmm", "cell": {"a": 6.356, "c": 9.228}, "sites": [["Fr", "4d", 0, 0.5, 0.25], ["K", "2a", 0, 0, 0], ["Ni", "2b", 0, 0, 0.5], ["F", "4e", 0, 0, 0.2791], ["F", "8h", 0.2919, 0.2919, 0]]}}, "notes_on_the_results": {"notes": ["The lowest orders that were compared lie within 1 meV per magnetic atom of each other, so in this method the crystal would order only below about 10 K, if at all, unless other pairs of spins couple more strongly.", "No other structure of this formula was found to lie lower.", "The relaxed crystal is itself among the listed phases, one built by analogy with a form of Cs₂KNiF₆.", "The magnetic order is undecided, since the lowest states are too close to rank with confidence.", "Occupations of the d shells' natural orbitals, out of 1 for each spin, with U = 2.4 eV on Ni: Ni, majority 1.00 × 4, 0.46 and minority 1.00 × 3, 0.30, 0.21.", "The electrons with a U may settle in several states, and this is the lowest that a search found in this cell.", "The band gap is indirect, from the zone-boundary point k = (0.5, 0, 0.5) to the zone-boundary point k = (0.5, 0.5, 0). Both edges of the gap belong to the majority spin. The least direct gap within one spin lies at the zone-boundary point k = (0.5, 0.5, 0.5). Here k is in the reciprocal axes of the conventional cell."]}, "run_times": {"relaxation_and_ground_state": ["r²SCAN+U single point, 11 runs: from 11 s (10 atoms, 75 k-points, light settings) to 53 s (20 atoms, 32 k-points, spin-polarised, light settings) on 4 vCPUs, summing to 5.1 min.", "r²SCAN+U single point (20 atoms, 100 k-points, spin-polarised): 15 s on 16 vCPUs (AMD EPYC).", "r²SCAN+U search for the lowest filling of the orbitals, 3 runs (10 atoms, 16 k-points, spin-polarised, light settings): 12 s to 2.8 min each on 4 vCPUs (Intel Xeon), summing to 5.2 min.", "r²SCAN+U relaxation, 2 runs (10 atoms, spin-polarised): 19 s (200 k-points, 2 steps) and 56 s (5×5×5 k-mesh, 9 steps) on 16 vCPUs (AMD EPYC).", "r²SCAN+U single point with band energies, 2 runs (10 atoms, 200 k-points, spin-polarised): 11 s (bands at 40 k-points) and 15 s (bands at 61 k-points) on 16 vCPUs (AMD EPYC).", "r²SCAN+U single point with band energies, 2 runs (10 atoms, spin-polarised): 18 s (75 k-points, bands at 13 k-points) and 28 s (200 k-points, bands at 21 k-points) on 4 vCPUs (AMD EPYC).", "r²SCAN+U+SOC single point with band energies (10 atoms, 75 k-points, bands at 13 k-points): 62 s on 16 vCPUs (Intel Xeon).", "Together these used 92 vCPU-minutes."]}}